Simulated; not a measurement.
{"formula": "K3Na2OsO6", "space_group": "C2/m", "property": "band gap", "method": {"name": "HSE06, without phonons or spin–orbit coupling", "program": "dft", "known_error": "In our one test on a magnet of a 4d or 5d metal HSE06's gap was about 2 eV wider than the measured one, and in 44 magnetic insulators of 3d metals it missed by 0.7 eV on average."}, "notes": ["Whether the gap is direct is judged in the zone of the magnetic cell, which is twice as large as the crystal's primitive cell and folds its bands.", "Spin–orbit coupling, which is left out, may change this gap.", "An atomic sphere holds only a third to three quarters of a 4d or 5d ion's spin.", "The remaining notes are on the crystal's structure and ground state.", "The magnetic orders were compared without spin–orbit coupling, which is strong on Os, and can change which is lowest.", "r²SCAN can choose the wrong magnetic order, or give one to a crystal that really has none."], "caution": "Some of these results are doubtful; see the notes after them.", "values": {"band_gap_eV": 1.34, "gap_type": "indirect", "least_direct_gap_eV": 1.39, "band_gap_with_spin_orbit_eV": null, "sizes_of_the_largest_moments_within_atomic_spheres_μB": {"Os": 0.43}}, "structure": {"cell": {"a": 5.819, "b": 10.064, "c": 6.143, "beta": 107.98}, "sites": [["K", "2a", 0, 0, 0], ["K", "4g", 0, 0.3217, 0], ["Na", "4h", 0, 0.1681, 0.5], ["Os", "2d", 0, 0.5, 0.5], ["O", "4i", 0.2997, 0, 0.6871], ["O", "8j", 0.1975, 0.3638, 0.6857]], "relaxed_in": "r²SCAN", "starting_structure": "a calculated one from the Alexandria database"}, "ground_state": {"method": "r²SCAN", "program": "dft", "energy_above_hull_meV_per_atom": 8, "band_gap_eV": 0.11, "band_gap_with_spin_orbit_eV": 0.12, "magnetic_order": "antiferromagnetic"}, "notes_on_the_results": {"notes": ["HSE06 can hold up moments and open a false gap in a compound of a 4d or 5d metal that is really a metal, as many ruthenates and molybdates are.", "HSE06 with spin–orbit coupling isn't set up here for magnets. The change that the coupling makes in r²SCAN would leave a gap of 1.35 eV, but what it does to this partly filled shell there needn't hold in HSE06."]}, "run_times": {"this_property": ["HSE06 single point with band energies, 2 runs (24 atoms, 24 k-points, spin-polarised): 84 s (bands at 8 k-points) and 96 s (bands at 14 k-points) on 16 vCPUs (Intel Xeon)."]}}